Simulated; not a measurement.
{"formula": "EuAuSb", "space_group": "P6_3/mmc", "property": "relaxed structure and ground state", "method": {"name": "B3LYP", "program": "dft", "in_general": "The crystal is relaxed with density functional theory in a plane-wave PAW code, using B3LYP, a hybrid functional that was fitted to molecules, with a fifth of exact exchange, with spin. DFT starts from a learned potential's guess (PET-MAD or PET-OMat) where that lies near the starting structure, and from the starting structure too where the guess goes far. A few collinear magnetic orders are tried wherever a moment survives, and the relaxation keeps the starting symmetry unless such an order lowers it. All this is at 0 K, for perfectly ordered crystals, without zero-point energy, spin–orbit coupling, a Hubbard U or long-range dispersion forces. Here r²SCAN relaxes each crystal first and searches its magnetic orders. B3LYP then relaxes it again on a coarser k-mesh, and its energy is corrected to the usual mesh by the change that r²SCAN shows between the two. In HSE06, where we tested it, that leaves an error of about 2 meV per atom in an insulator, and up to 20 in a metal. Where both functionals give a crystal no moments and a gap of over 0.15 eV, and r²SCAN shows that the coarser mesh displaces its structure, that is corrected in the same way."}, "notes": ["Eu's 4f electrons are in the valence. Functionals often place such levels poorly, and we haven't tested B3LYP on them."], "caution": "Some of these results are doubtful; see the notes after them.", "structure": {"cell": {"a": 4.792, "c": 8.871}, "sites": [["Eu", "2a", 0, 0, 0], ["Au", "2c", "1/3", "2/3", 0.25], ["Sb", "2d", "1/3", "2/3", 0.75]], "relaxed_in": "B3LYP", "starting_structure": "a measured one from the Crystallography Open Database", "before_relaxation": {"space_group": "P6_3/mmc", "cell": {"a": 4.669, "c": 8.486}, "sites": [["Eu", "2a", 0, 0, 0], ["Au", "2c", "1/3", "2/3", 0.25], ["Sb", "2d", "1/3", "2/3", 0.75]]}}, "values": {"volume_Å3_per_atom": 29.41, "density_g_per_cm3": 8.86, "band_gap_eV": 0.0, "magnetic_order": "antiferromagnetic", "net_spin_moment_μB_per_formula_unit": 0.0, "largest_atomic_spin_moment_μB": 6.98}, "measured": ["Measured at an unlisted temperature: a = 4.669 Å and c = 8.486 Å (Zeitschrift für Naturforschung B 36, 1193, 1981; COD 7209387). The relaxed volume is 10.1% larger."], "notes_on_the_results": {"notes": ["Relaxed EuAuSb: space group P6_3/mmc, 6 atoms in the primitive cell, 29.41 Å³ per atom, 8.86 g/cm³", "Neighbours: Eu has 6 Au at 3.55 Å and 6 Sb at 3.55 Å. Au has 3 Sb at 2.77 Å and 6 Eu at 3.55 Å. Sb has 3 Au at 2.77 Å and 6 Eu at 3.55 Å.", "Elemental Sb couldn't be calculated in B3LYP, so there is no formation energy.", "Magnetism: antiferromagnetic, with no net moment. Spins are parallel out to 4.44 Å, and opposed in 2/3 of the Eu–Eu pairs at 4.79 Å and in 2/3 at 6.53 Å. The spins form alternating (100) layers, 4.2 Å apart. The moments within atomic spheres, whose radii are about 0.4 of each atom's shortest bond and so grow with it, are Eu ±6.98 μB. r²SCAN searched the magnetic orders from six collinear starts, and its best with opposed spins was then relaxed in B3LYP, as were parallel spins. In B3LYP it lies 2.4 meV per Eu below them. In r²SCAN itself, the best order with opposed spins lies 7.1 meV per Eu above parallel spins.", "B3LYP began from r²SCAN's result, and ran on a coarser k-mesh. r²SCAN makes this crystal a metal, unlike B3LYP, so it can't correct the energy for that mesh, which may leave it off by a few meV per atom.", "r²SCAN had relaxed the crystal to 26.92 Å³ per atom.", "Band gap (B3LYP): none, as the valence and conduction bands overlap, by at least 0.49 eV. The run keeps the crystal's symmetry, so it would miss a gap that needs orbitals or charges to order."]}, "run_times": {"this_calculation": ["r²SCAN single point, 11 runs (spin-polarised): from 8 s (6 atoms, 75 k-points) to 38 s (12 atoms, 192 k-points, light settings) on 4 vCPUs (AMD EPYC), summing to 3.6 min.", "r²SCAN single point, 6 runs (12 atoms, spin-polarised): from 11 s (160 k-points, light settings) to 34 s (270 k-points) on 16 vCPUs (AMD EPYC), summing to 1.9 min.", "r²SCAN relaxation (6 atoms, 320 k-points, spin-polarised, 5 steps): 7 s on 16 vCPUs (AMD EPYC).", "B3LYP single point, 3 runs (spin-polarised): from 77 s (6 atoms, 108 k-points) to 3.8 min (12 atoms, 54 k-points) on 16 vCPUs, summing to 7.2 min.", "B3LYP single point, 2 runs (12 atoms, 54 k-points, spin-polarised): 3.5 to 5.9 min each on 32 vCPUs (AMD EPYC).", "PBEsol+U single point, 5 runs (spin-polarised): from 3 s (6 atoms, 18 k-points) to 12 s (12 atoms, 12 k-points) on 4 vCPUs (AMD EPYC), summing to 35 s.", "PBEsol+U search for the lowest filling of the orbitals, 2 runs (spin-polarised, light settings): 5 s (6 atoms, 18 k-points) and 39 s (12 atoms, 12 k-points) on 4 vCPUs (AMD EPYC).", "B3LYP relaxation (6 atoms, 108 k-points, spin-polarised, 5 steps): 5.3 min on 16 vCPUs (AMD EPYC).", "B3LYP relaxation (12 atoms, 54 k-points, spin-polarised, 7 steps): 2.4 min on 32 vCPUs (AMD EPYC).", "r²SCAN single point with band energies, 3 runs (12 atoms, 270 k-points, spin-polarised): from 22 s (bands at 26 k-points) to 46 s (bands at 137 k-points) on 16 vCPUs, summing to 1.7 min.", "B3LYP single point (12 atoms, 54 k-points, spin-polarised): 71 s on 16 vCPUs (Intel Xeon).", "B3LYP single point with band energies (12 atoms, 54 k-points, bands at 5 k-points, spin-polarised): 78 s on 16 vCPUs (AMD EPYC).", "Together these used 12 vCPU-hours."]}}